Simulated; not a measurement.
{"material": "amorphous SiO₂/largely crystalline HfO₂ with an oxide layer of 75% Pm and 25% Eu", "family": "dipole layers between amorphous silica and largely crystalline hafnia", "design": {"dopant": "Eu", "codopant": "Pm", "share": 75}, "added_cations_1e14_per_cm2": {"Eu": 1.81, "Pm": 5.44}, "method": "Learned potentials made this structure. NEP89 quenched the two films, and PET-MAD relaxed them, and then, with every mass set to 25 u, melted the middle of the stack at 5000 K, held it at 3200 K for 4.5 ps, cooled it to 1400 K in 9 ps and then to 100 K, and relaxed it. r²SCAN in VASP at 420 eV (PAW, Γ point, dipole correction) then relaxed it for up to 12 steps, towards 0.12 eV/Å. Atoms tagged 0 stayed where the potentials put them, and those tagged 2 moved as one body. A threshold shift is the vacuum step of a blank, which is the same stack with a layer of HfO₂, less this stack's. The learned potential is poor for open 4f shells, so it melted Y in place of Eu, and only the DFT relaxation tells the two apart. There Eu is trivalent, with its 4f electrons held in the core, so their levels are left out of the gap. The learned potential is poor for open 4f shells, so it melted La in place of Pm, and only the DFT relaxation tells the two apart. There Pm is trivalent, with its 4f electrons held in the core, so their levels are left out of the gap. Our DFT code has no PAW file of Eu, Gd or Yb with 4f in the core, so VASP calculated these cells. The undoped ones are our DFT code's.", "check_against_measurements": "This method missed its check: for six elements, differences between mean shifts were 0.32 V off, where 0.25 was allowed and predicting no change gives 0.44. That supports a large change's direction, and not its size. The other quantities are unchecked. No measured shift was compared for Eu. No measured shift was compared for Pm.", "limits": "There is no silicon channel, gate metal or fixed charge, and the layer was put at the interface by hand. The potentials have no explicit long-range electrostatics. PET-MAD's energies favour large dipoles more than r²SCAN's do, so it probably exaggerates differences between layers. The slab's free faces can set its gap. The melt's height is fixed by an assumed volume for each oxide, which the added thickness mostly repeats.", "note": "This is one small glass. Its step scatters from glass to glass by 0.6 to 1.2 V, depending on the layer, so only the mean of many is a prediction. A state's shares are of its weight inside VASP's PAW spheres, and another division would give other shares.", "caution": "Some of these results are doubtful; see the notes after them.", "zero_of_the_shifts": "The blank only adds HfO₂ to HfO₂, which should shift nothing, yet its vacuum step lies 0.26 ± 0.05 V from that of the stack with no layer, for an unknown cause. So the zero of these shifts is unsure by about that much, and those from the blank were mostly more negative than the measured ones.", "threshold_shift_of_all_cells_V": {"mean": -0.5, "standard_error": 0.063, "cells": 128, "mean_from_the_stack_with_no_layer": -0.236}, "r2SCAN": {"vacuum_step_hafnia_less_silica_eV": -0.651, "slab_gap_eV": 4.258, "highest_filled_state_shares": {"O": 0.95, "Si": 0.0, "Hf": 0.05, "Pm": 0.0, "Eu": 0.0}, "lowest_empty_state_shares": {"O": 0.17, "Si": 0.02, "Hf": 0.04, "Pm": 0.7, "Eu": 0.07}, "threshold_shift_V": -0.265, "largest_force_left_eV_per_angstrom": 0.179, "dopants": {"Eu": {"effective_coordination_number": 5.34, "oxygen_bond_angstrom": 2.324, "share_of_its_oxygens_on_Si": 0.8, "share_of_its_oxygens_on_Hf": 0.4}, "Pm": {"effective_coordination_number": 5.19, "oxygen_bond_angstrom": 2.371, "share_of_its_oxygens_on_Si": 0.3, "share_of_its_oxygens_on_Hf": 0.83}}, "Si_O_Si_bridges": 40, "oxygens_on_one_Si": 17, "O_O_bonds": 0}, "structure_from_the_learned_potentials": {"cell_angstrom": [10.5, 10.5, 30.0], "elements": "O O O O O O O O O O Si O O Si O Si O Si Si Si O O Si O Si Si O O O O O O O O O Si Si Si Si O O O O Si Si Si Si O O O O O O Si O Si Si Si O Si Si O O O Si O O O O O O O O O Hf O O Hf O O O O Hf Hf O Hf Hf O O O O O O O Hf Hf Hf O O O Hf O O O O Hf O O O O O Hf Hf O O O O Hf O O O Hf Hf O O Hf Hf O O O Hf O Hf O O Hf Hf O Hf O Hf O O O Pm Eu Eu Pm O O Pm O O O O O O Pm O O Pm O Pm O", "tags": "11111101011001100110110011000111111010000000110010101101010001010100000021221212222211112112111112211221111222121222221121212211222221111121221111111111111111111111", "positions_angstrom": [[3.687, 9.922, 15.563], [7.024, 7.963, 19.681], [9.557, 9.743, 11.163], [1.162, 0.638, 10.556], [9.617, 5.026, 11.445], [10.118, 0.092, 16.606], [4.453, 9.65, 7.077], [9.099, 2.58, 16.292], [8.537, 1.467, 6.629], [8.52, 7.279, 10.77], [3.166, 5.853, 12.093], [7.376, 3.233, 5.316], [0.946, 4.693, 7.318], [4.008, 2.851, 12.575], [5.799, 0.103, 10.9], [6.876, 3.673, 9.239], [5.668, 2.308, 6.841], [9.691, 1.26, 15.532], [1.692, 2.205, 10.651], [7.638, 4.477, 6.357], [7.444, 4.799, 10.258], [6.982, 2.12, 9.721], [7.037, 1.801, 6.101], [3.736, 7.984, 9.136], [0.557, 4.653, 12.034], [10.38, 10.282, 9.886], [4.227, 7.091, 6.73], [0.634, 2.072, 6.909], [2.06, 8.692, 7.211], [7.443, 9.063, 12.415], [1.687, 5.632, 11.41], [4.176, 5.908, 10.818], [8.171, 0.008, 18.919], [0.824, 3.061, 11.742], [3.402, 4.671, 16.39], [10.15, 5.696, 7.341], [8.858, 8.436, 11.9], [1.544, 3.213, 7.647], [5.978, 0.838, 9.488], [6.539, 0.26, 5.724], [0.088, 8.867, 9.043], [5.784, 6.479, 8.706], [7.687, 3.846, 7.855], [4.573, 2.698, 7.966], [4.287, 5.983, 17.112], [4.84, 7.06, 9.9], [0.469, 8.68, 7.461], [9.09, 5.178, 6.216], [5.647, 8.007, 10.906], [5.279, 3.87, 8.881], [4.983, 9.423, 13.13], [10.352, 9.984, 6.685], [3.214, 2.258, 11.24], [5.954, 9.288, 11.824], [9.738, 0.863, 8.816], [0.222, 9.118, 16.761], [5.798, 6.813, 7.099], [8.775, 5.764, 10.274], [4.536, 1.378, 8.922], [9.944, 0.983, 7.215], [3.575, 8.362, 7.547], [3.366, 4.392, 12.92], [6.461, 5.6, 6.27], [1.282, 9.021, 18.018], [6.073, 9.755, 6.94], [0.662, 1.615, 14.798], [9.519, 5.755, 8.834], [6.605, 8.215, 6.788], [3.15, 3.108, 7.306], [6.627, 10.364, 8.356], [1.504, 2.949, 9.234], [10.481, 7.232, 6.944], [4.616, 1.337, 22.867], [3.925, 9.948, 18.552], [1.114, 8.058, 24.257], [1.111, 9.312, 22.674], [6.754, 3.588, 18.698], [6.362, 5.474, 23.156], [5.813, 5.51, 16.717], [1.116, 6.587, 22.869], [6.362, 4.099, 24.627], [8.11, 9.314, 22.674], [9.863, 5.475, 23.156], [4.615, 2.807, 24.258], [2.556, 3.206, 19.948], [3.312, 1.275, 19.285], [5.28, 3.308, 17.305], [9.893, 5.27, 20.987], [8.113, 6.59, 22.866], [8.443, 2.674, 20.259], [4.325, 7.336, 18.146], [1.116, 4.061, 22.677], [0.812, 4.702, 16.305], [6.204, 5.208, 20.964], [2.107, 4.165, 18.072], [1.063, 6.543, 20.433], [1.13, 9.68, 20.319], [2.865, 1.659, 24.684], [2.863, 4.1, 24.635], [2.883, 5.509, 21.1], [8.286, 9.301, 20.45], [9.859, 1.66, 24.684], [2.865, 6.91, 24.684], [5.978, 1.348, 17.623], [4.196, 4.863, 18.596], [4.909, 7.713, 14.378], [2.921, 0.123, 21.049], [6.363, 9.35, 24.632], [8.114, 1.342, 22.858], [4.614, 6.589, 22.865], [4.964, 2.265, 20.101], [9.861, 0.224, 23.157], [6.935, 1.515, 19.428], [6.362, 6.908, 24.683], [9.863, 6.91, 24.682], [4.619, 9.313, 22.672], [4.61, 4.062, 22.676], [2.863, 0.224, 23.156], [9.614, 7.953, 16.662], [0.248, 3.479, 18.512], [1.112, 1.337, 22.874], [4.378, 4.204, 20.537], [4.615, 8.058, 24.256], [9.95, 0.172, 21.079], [2.864, 9.351, 24.625], [8.113, 2.808, 24.253], [3.155, 8.766, 17.118], [6.535, 0.033, 20.94], [8.113, 4.066, 22.671], [6.368, 1.657, 24.681], [8.113, 8.059, 24.258], [9.862, 4.102, 24.628], [6.366, 0.222, 23.156], [5.886, 2.919, 15.473], [1.329, 0.899, 19.258], [9.509, 4.311, 17.095], [7.987, 4.609, 20.197], [10.16, 8.146, 20.271], [1.113, 2.81, 24.261], [3.356, 2.4, 17.544], [2.864, 5.472, 23.161], [9.858, 9.352, 24.629], [6.178, 8.572, 15.731], [8.426, 0.745, 14.679], [0.282, 2.566, 20.638], [10.375, 6.722, 14.841], [1.995, 3.596, 14.795], [6.909, 4.345, 14.08], [1.538, 5.964, 18.664], [1.268, 8.732, 15.52], [4.705, 8.517, 20.381], [9.719, 7.837, 13.112], [3.679, 7.089, 15.908], [8.591, 5.488, 18.494], [8.694, 5.513, 15.598], [2.365, 8.071, 20.46], [0.571, 4.859, 13.638], [6.249, 0.458, 15.408], [3.324, 1.997, 13.821], [5.578, 2.967, 12.59], [7.395, 7.288, 17.363], [5.98, 6.278, 13.745], [2.253, 10.399, 13.97], [3.256, 7.097, 13.096]]}, "structure_after_r2SCAN": {"cell_angstrom": [10.5, 10.5, 30.0], "elements": "O O O O O O O O O O Si O O Si O Si O Si Si Si O O Si O Si Si O O O O O O O O O Si Si Si Si O O O O Si Si Si Si O O O O O O Si O Si Si Si O Si Si O O O Si O O O O O O O O O Hf O O Hf O O O O Hf Hf O Hf Hf O O O O O O O Hf Hf Hf O O O Hf O O O O Hf O O O O O Hf Hf O O O O Hf O O O Hf Hf O O Hf Hf O O O Hf O Hf O O Hf Hf O Hf O Hf O O O Pm Eu Eu Pm O O Pm O O O O O O Pm O O Pm O Pm O", "tags": "11111101011001100110110011000111111010000000110010101101010001010100000021221212222211112112111112211221111222121222221121212211222221111121221111111111111111111111", "positions_angstrom": [[3.454, 9.525, 15.385], [6.639, 7.605, 19.396], [9.556, 9.751, 11.158], [1.184, 0.586, 10.51], [9.593, 4.936, 11.353], [9.881, -0.127, 16.562], [4.453, 9.65, 7.077], [8.804, 2.288, 15.994], [8.537, 1.467, 6.629], [8.53, 7.27, 10.746], [3.122, 5.719, 12.009], [7.376, 3.233, 5.316], [0.946, 4.693, 7.318], [3.927, 2.698, 12.516], [5.797, 0.064, 10.882], [6.876, 3.673, 9.239], [5.668, 2.308, 6.841], [9.403, 0.903, 15.377], [1.698, 2.148, 10.612], [7.638, 4.477, 6.357], [7.405, 4.831, 10.223], [6.982, 2.12, 9.724], [7.037, 1.801, 6.101], [3.736, 7.984, 9.136], [0.521, 4.558, 11.931], [10.374, 10.274, 9.878], [4.227, 7.091, 6.73], [0.634, 2.072, 6.909], [2.06, 8.692, 7.211], [7.439, 9.024, 12.365], [1.671, 5.478, 11.273], [4.157, 5.825, 10.757], [7.868, -0.406, 18.675], [0.81, 2.95, 11.736], [3.034, 4.407, 16.207], [10.15, 5.696, 7.341], [8.856, 8.432, 11.867], [1.544, 3.213, 7.647], [5.978, 0.838, 9.488], [6.539, 0.26, 5.724], [0.088, 8.867, 9.043], [5.784, 6.479, 8.706], [7.687, 3.846, 7.855], [4.573, 2.698, 7.966], [3.985, 5.638, 16.926], [4.817, 7.023, 9.899], [0.469, 8.68, 7.461], [9.09, 5.178, 6.216], [5.601, 7.957, 10.927], [5.279, 3.87, 8.881], [5.006, 9.359, 13.141], [10.352, 9.984, 6.685], [3.236, 2.24, 11.093], [5.947, 9.25, 11.814], [9.738, 0.863, 8.816], [-0.108, 8.868, 16.703], [5.798, 6.813, 7.099], [8.75, 5.757, 10.253], [4.536, 1.378, 8.922], [9.944, 0.983, 7.215], [3.575, 8.362, 7.547], [3.291, 4.257, 12.863], [6.461, 5.6, 6.27], [0.954, 8.682, 17.941], [6.073, 9.755, 6.94], [0.375, 1.211, 14.609], [9.519, 5.755, 8.834], [6.605, 8.215, 6.788], [3.15, 3.108, 7.306], [6.627, 10.364, 8.356], [1.504, 2.949, 9.234], [10.481, 7.232, 6.944], [4.255, 0.904, 22.576], [3.573, 9.599, 18.321], [0.753, 7.625, 23.965], [0.75, 8.879, 22.382], [6.591, 3.148, 18.384], [6.001, 5.041, 22.865], [5.525, 5.178, 16.519], [0.755, 6.154, 22.578], [6.001, 3.666, 24.335], [7.749, 8.881, 22.382], [9.502, 5.042, 22.865], [4.254, 2.374, 23.967], [2.211, 2.81, 19.734], [2.941, 0.923, 19.049], [4.968, 2.854, 17.198], [9.567, 4.85, 20.732], [7.752, 6.156, 22.575], [8.159, 2.244, 20.045], [3.918, 6.957, 17.998], [0.756, 3.628, 22.385], [0.458, 4.342, 16.17], [5.876, 4.746, 20.692], [1.753, 3.806, 17.877], [0.73, 6.174, 20.216], [0.783, 9.29, 20.092], [2.504, 1.226, 24.393], [2.502, 3.667, 24.344], [2.52, 5.103, 20.828], [7.939, 8.87, 20.194], [9.498, 1.227, 24.392], [2.504, 6.477, 24.393], [5.664, 0.911, 17.423], [3.907, 4.46, 18.371], [4.713, 7.579, 14.275], [2.62, -0.284, 20.77], [6.002, 8.917, 24.341], [7.753, 0.909, 22.567], [4.252, 6.156, 22.574], [4.654, 1.948, 19.702], [9.5, -0.209, 22.866], [6.67, 1.087, 19.188], [6.001, 6.475, 24.392], [9.502, 6.477, 24.391], [4.258, 8.88, 22.38], [4.25, 3.629, 22.384], [2.502, -0.209, 22.865], [9.252, 7.733, 16.587], [-0.105, 3.114, 18.334], [0.751, 0.904, 22.582], [4.022, 3.823, 20.302], [4.254, 7.625, 23.965], [9.592, -0.214, 20.814], [2.503, 8.918, 24.334], [7.752, 2.375, 23.961], [2.813, 8.396, 16.924], [6.166, -0.369, 20.653], [7.752, 3.633, 22.379], [6.007, 1.224, 24.39], [7.752, 7.626, 23.966], [9.501, 3.669, 24.337], [6.005, -0.211, 22.865], [5.523, 2.538, 15.373], [0.974, 0.55, 19.083], [9.169, 3.95, 16.946], [7.68, 4.174, 19.966], [9.801, 7.759, 20.061], [0.752, 2.377, 23.97], [2.963, 2.044, 17.303], [2.503, 5.039, 22.87], [9.497, 8.918, 24.338], [5.976, 8.307, 15.691], [8.159, 0.268, 14.598], [-0.053, 2.146, 20.392], [10.101, 6.503, 14.767], [1.739, 3.292, 14.629], [6.503, 4.194, 14.244], [1.202, 5.598, 18.452], [0.993, 8.491, 15.488], [4.319, 8.258, 20.087], [9.743, 7.833, 13.054], [3.468, 6.793, 15.714], [8.255, 5.152, 18.309], [8.363, 5.224, 15.472], [2.028, 7.686, 20.252], [0.501, 4.787, 13.526], [6.027, 0.114, 15.273], [3.109, 1.722, 13.592], [5.491, 2.842, 12.6], [7.11, 6.922, 17.196], [5.764, 6.141, 13.647], [1.964, 10.164, 13.932], [3.132, 7.021, 12.944]]}, "notes_on_the_results": {"known_limit": "Where our DFT code holds a lanthanide's 4f shell in the core, it uses pslibrary's PAW files with an added f projector. That projector was set by agreement with VASP, so a repeat in VASP isn't wholly independent. "}, "run_times": ["melt and quench of 2 cells with the learned potential PET-MAD, 64 runs (164 atoms): 1,916 to 7,999 s each on 4 vCPUs (AMD EPYC, Intel Xeon).", "r²SCAN relaxation in VASP, 128 runs (164 atoms): 861 to 7,116 s each on 16 vCPUs (AMD EPYC, Intel Xeon).", "HSE06 single point in VASP, 4 runs (164 atoms): 1,146 to 2,007 s each on 16 vCPUs (AMD EPYC)."]}